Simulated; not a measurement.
{"formula": "Mn2Cr(PO4)3", "space_group": "C2/c", "property": "band gap", "method": {"name": "HSE06, without phonons or spin–orbit coupling", "program": "dft", "known_error": "In our tests on 44 magnetic insulators of 3d metals, HSE06 missed the measured gap, mostly an edge of absorption, by 0.7 eV on average, and was usually too wide."}, "notes": ["Excitations within a partly filled d shell can absorb light far below this gap.", "Coordinates of k are in the reciprocal axes of the conventional cell.", "The remaining notes are on the crystal's structure and ground state.", "r²SCAN+U can choose the wrong magnetic order, or give one to a crystal that really has none.", "With a U, an order of the d orbitals can distort a crystal far more than it really does."], "caution": "The crystal's structure or ground state is in some doubt; see the notes after the results.", "structure": {"cell": {"a": 14.068, "b": 8.47, "c": 8.464, "beta": 123.42}, "sites": [["Mn", "8f", 0.1041, 0.2457, 0.1411], ["Cr", "4c", 0.25, 0.25, 0], ["P", "4e", 0, 0.539, 0.25], ["P", "8f", 0.1507, 0.1011, 0.5546], ["O", "8f", 0.0373, 0.144, 0.5229], ["O", "8f", 0.0482, 0.4364, 0.1635], ["O", "8f", 0.0989, 0.3524, 0.8939], ["O", "8f", 0.1658, 0.1522, 0.4012], ["O", "8f", 0.1718, 0.0837, 0.0685], ["O", "8f", 0.2389, 0.1669, 0.7584]], "relaxed_in": "r²SCAN+U (U = 1.7 eV on Mn and 1 eV on Cr)", "starting_structure": "a calculated one from the Alexandria database"}, "values": {"band_gap_eV": 2.55, "gap_type": "direct", "valence_top_at": "zone-boundary point k = (1, 0, 0)", "conduction_bottom_at": "zone-boundary point k = (1, 0, 0)", "least_direct_gap_eV": 2.55, "sizes_of_the_largest_moments_within_atomic_spheres_μB": {"Mn": 3.26, "Cr": 2.51}}, "ground_state": {"method": "r²SCAN+U", "program": "dft", "energy_above_hull_meV_per_atom": 87, "band_gap_eV": 0.96, "magnetic_order": "ferrimagnetic", "kind_of_order_is_decided_in_this_method": false}, "notes_on_the_results": {"notes": ["Both edges belong to the majority spin.", "The remaining notes are on the crystal's structure and ground state.", "The crystal's relaxation began in space group R-3c with 36 atoms in the primitive cell, and didn't keep that symmetry.", "The magnetic order is undecided, since the lowest states are too close to rank with confidence.", "The gap depends on the order: in r²SCAN+U and on the same k-points, another state, with opposed spins and no net moment, has a gap that is 0.39 eV wider."]}, "run_times": {"this_property": ["HSE06 single point with band energies (36 atoms, 3×3×3 k-mesh, bands at 7 k-points, spin-polarised): 2.4 min on 16 vCPUs (AMD EPYC)."]}}